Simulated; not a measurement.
{"formula": "Ru2CrSi", "space_group": "Fm-3m", "property": "refractive index and optical absorption", "method": {"name": "r²SCAN by independent particles, moved to HSE06's gap, without excitons, local fields, phonons or spin–orbit coupling", "program": "dft", "known_error": "We have no test on magnets, and in our tests on 54 other crystals with direct gaps over 1.2 eV, it missed the refractive index measured below the gap by 3% on average."}, "notes": ["In a magnet one shift for all transitions is crude, and those within an ion's own shell, which colour many such crystals, are missing. Its magnetic order, with its orbitals, has less symmetry than the given structure, and so adds to any difference between polarisations. Domains, or warmth, would average that part out.", "HSE06 can open a false gap in a magnetic chalcogenide, pnictide or intermetallic compound of V, Cr, Fe, Co or Ni that is really a metal, or make a real gap far too wide: in one of our tests three times the measured one.", "The onsets share the error of HSE06's gap. In our tests on 44 magnetic insulators of 3d metals, HSE06 missed the measured gap, mostly an edge of absorption, by 0.7 eV on average, and was usually too wide.", "The remaining notes are on the crystal's structure and ground state.", "In an intermetallic compound, boride, carbide or silicide of a transition metal, the gap in r²SCAN can be too wide as well as too narrow.", "r²SCAN can choose the wrong magnetic order, or give one to a crystal that really has none."], "caution": "Some of these results are doubtful; see the notes after them.", "structure": {"cell": {"a": 5.879}, "sites": [["Ru", "8c", 0.25, 0.25, 0.25], ["Cr", "4a", 0, 0, 0], ["Si", "4b", 0.5, 0.5, 0.5]], "relaxed_in": "r²SCAN", "starting_structure": "a calculated one from the Materials Project"}, "values": {"refractive_index_at_long_wavelengths": 5.23, "electronic_permittivity": 27.4, "refractive_index_at_589_nm": 6.25, "abbe_number": null, "onset_of_direct_absorption_at_1_per_μm_eV": 1.17, "onset_above_band_gap_eV": 0.6, "onset_of_direct_absorption_at_10_per_μm_eV": 1.48, "direct_absorption_at_589_nm_per_μm": 52, "efficiency_of_an_ideal_solar_cell_0.5_μm_thick_by_direct_absorption_percent": 11.7}, "ground_state": {"method": "r²SCAN", "program": "dft", "energy_above_hull_meV_per_atom": 0, "magnetic_order": "antiferromagnetic"}, "notes_on_the_results": {"notes": ["Every transition is moved up by 0.25 eV, which makes the least direct gap 0.57 eV, as in HSE06. That is also its band gap.", "The transition across r²SCAN's least direct gap is forbidden or nearly so: its Kane energy 2|p|²/m is under 0.01 eV. The first transition at that point whose mean Kane energy is 1 eV or more lies 0.64 eV higher.", "Direct absorption that is under 1 per μm, but can still matter in a thick piece, begins at the least direct gap of 0.57 eV.", "The polarisations' onsets lie close together: their spread, from where one reaches 1 per μm to where all do, is 0.03 eV.", "Up to 8 eV, the mean ε₂, smoothed, has a peak of 37 at 2.4 eV.", "Light of 589 nm lies above the direct gap, so the index there is the real part of a complex one, which we haven't tested and which can change fast with the wavelength. The mean index doesn't rise from 656 nm to 486, where it is 6.52 and 5.37, so it has no Abbe number.", "Sunlight (AM1.5G) offers 63.8 mA/cm² above the band gap of 0.57 eV, of which a film 500 nm thick on a mirror, with no reflection at its front, absorbs 43.1. With only the radiative loss of a perfect absorber with that gap, a film's efficiency would be 11.7%.", "The order of its spins splits polarisations that the given structure makes alike, so the spread of the onsets is unsure, and the birefringence may owe something to that order."]}, "run_times": {"this_property": ["HSE06 single point with band energies (16 atoms, 32 k-points, bands at 4 k-points, spin-polarised): 47 s on 16 vCPUs (AMD EPYC).", "HSE06 single point (16 atoms, 32 k-points, spin-polarised): 98 s on 16 vCPUs (AMD EPYC).", "r²SCAN single point with independent-particle optics, 2 runs (16 atoms, 256 k-points, spin-polarised): 47 s (1 k-point for the optics, 79 empty bands) and 6.4 min (106 empty bands) on 16 vCPUs (AMD EPYC).", "Together these used 2.6 vCPU-hours."]}}